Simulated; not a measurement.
{"formula": "RbPtTeO6", "space_group": "P312", "property": "relaxed structure and formation energy", "method": {"name": "r²SCAN", "program": "dft", "known_error": "On oxides and halides in our tests, it missed measured formation enthalpies by 0.07 eV per atom and volumes by 1% on average. Its competing phases and elements may have used any of our builds. Put on one zero, their energies agreed within 0.13 meV per atom in nine of ten, but about one magnetic run in fifty ended in another state."}, "notes": ["A learned potential took the relaxation's first steps, and DFT finished it. No distortion of lower symmetry was looked for, except any that an order of spins or orbitals brings, so the crystal may be unstable against one.", "The values with spin–orbit coupling rest on a further run, with no atom moved and the spins started along c. All the others leave it out.", "The hull is built from a list of measured and predicted phases of these elements, in the same method. Most of those were relaxed by a learned potential and then loosely by DFT, which in a few left the potential's cell as it was.", "In our tests the cohesive energies of 22 transition metals missed by 0.4 eV per atom on average, and a compound carries its elements' errors in proportion.", "The formation energy is relative to bcc Rb, fcc Pt, trigonal Te and O₂ molecules.", "Our list of phases has no other structure of this formula, so none was compared.", "Its two gaps alone don't show whether spin–orbit coupling has inverted the bands.", "Without a U, r²SCAN can turn an insulating oxide or halide with moments into a metal.", "r²SCAN can give a metal moments that are too large, or that the real one lacks, and can choose the wrong order."], "caution": "Some of these results are doubtful; see the notes after them.", "values": {"formation_energy_eV_per_atom": -1.032, "energy_above_hull_meV_per_atom": 40, "cohesive_energy_eV_per_atom": 3.89, "band_gap_eV": 0.0, "states_at_fermi_level_per_eV_per_atom": 0.11, "unenhanced_sommerfeld_coefficient_mJ_per_K2_per_mol_of_atoms": 0.25, "density_g_per_cm3": 5.55, "volume_Å3_per_atom": 16.76, "magnetic_order": "ferromagnetic", "kind_of_order_is_decided_in_this_method": false, "net_moment_μB_per_formula_unit": 1.0, "formation_energy_with_spin_orbit_eV_per_atom": -1.039, "band_gap_with_spin_orbit_eV": 0.1, "dimensions_of_bonding": 3, "is_polar": false, "nearest_neighbours_Å": {"Te–O": 1.95, "Pt–O": 1.98, "Rb–O": 2.89}, "neighbours": {"Rb": "6 O at 2.89 Å", "Pt": "6 O at 1.98 Å [PtO₆ octahedron, angles 79 to 96°]", "Te": "6 O at 1.95 Å [TeO₆ octahedron, angles 81 to 96°]", "O": "1 Te at 1.95 Å, 1 Pt at 1.98 Å (Te–O–Pt 100°) and 1 Rb at 2.89 Å"}, "lowest_mixture_of_other_formulas": [{"formula": "Rb2PtTe3O12", "space_group": "R-3m", "share_of_atoms": 0.667, "formation_energy_eV_per_atom": -1.232, "structure_is_by_analogy": true}, {"formula": "Rb2Pt3O8", "space_group": "C2/m", "share_of_atoms": 0.241, "formation_energy_eV_per_atom": -0.892, "structure_is_from": "Alexandria"}, {"formula": "PtO2", "space_group": "Pnnm", "share_of_atoms": 0.056, "formation_energy_eV_per_atom": -0.625, "structure_is_from": "the Materials Project"}, {"formula": "O2", "space_group": "C2/m", "share_of_atoms": 0.037, "formation_energy_eV_per_atom": -0.028, "structure_is_from": "the Materials Project"}], "energy_above_that_mixture_meV_per_atom": 40}, "structure": {"cell": {"a": 5.213, "c": 6.41}, "sites": [["Rb", "1a", 0, 0, 0], ["Pt", "1d", "1/3", "2/3", 0.5], ["Te", "1f", "2/3", "1/3", 0.5], ["O", "6l", 0.3783, 0.0047, 0.6696]], "relaxed_in": "r²SCAN", "before_relaxation": {"source": "a calculated one from the Alexandria database", "space_group": "P312", "cell": {"a": 5.29, "c": 6.474}, "sites": [["Rb", "1a", 0, 0, 0], ["Pt", "1d", "1/3", "2/3", 0.5], ["Te", "1f", "2/3", "1/3", 0.5], ["O", "6l", 0.3791, 0.0047, 0.671]]}}, "notes_on_the_results": {"notes": ["The states at the Fermi level are averaged over about 0.1 eV. Its bands overlap so little that this average may be what gives it most of them, so they and the Sommerfeld coefficient are only rough.", "Through its 6 O, Pt shares edges with 3 Te. Through its 6 O, Te shares edges with 3 Pt. That count leaves out Rb.", "The relaxed crystal is itself among the listed phases, one from Alexandria.", "The magnetic order is undecided, since the lowest states are too close to rank with confidence.", "A distortion to a lower symmetry strains the crystal by up to 1.7% and shifts atoms by up to 0.04 Å, which is averaged out in the structure that is given. Before that averaging, Pt has 6 O (2 at 1.95 and 4 at 2.00 Å).", "Any gap is under 0.05 eV, as the valence and conduction bands touch or nearly do. They are at most 0.03 eV apart."]}, "run_times": {"relaxation_and_ground_state": ["The learned potential PET-MAD, first guess at the structure, which DFT may not use (9 atoms): 12 s on 4 vCPUs (AMD EPYC).", "r²SCAN single point, 12 runs: from 10 s (9 atoms, 245 k-points, light settings) to 45 s (9 atoms, 192 k-points, spin-polarised, light settings) on 4 vCPUs (Intel Xeon), summing to 5.8 min.", "r²SCAN single point, 9 runs (spin-polarised): from 10 s (18 atoms, 96 k-points, light settings) to 33 s (18 atoms, 288 k-points) on 16 vCPUs, summing to 2.5 min.", "r²SCAN relaxation, 3 runs (9 atoms, spin-polarised): from 14 s (294 k-points, 6 steps) to 34 s (240 k-points, 12 steps) on 16 vCPUs (AMD EPYC), summing to 74 s.", "r²SCAN single point with band energies, 3 runs (9 atoms, 576 k-points, spin-polarised): from 28 s (bands at 60 k-points) to 71 s (bands at 23 k-points) on 16 vCPUs, summing to 2.1 min.", "r²SCAN single point with density of states (9 atoms, 180 k-points, 1,440-point k-mesh for the density of states, spin-polarised): 53 s on 16 vCPUs (Intel Xeon).", "r²SCAN+SOC single point with density of states (9 atoms, 180 k-points, 1,440-point k-mesh for the density of states): 2.8 min on 16 vCPUs (AMD EPYC).", "r²SCAN+SOC single point with band energies, 2 runs (9 atoms, 180 k-points): 19 s (with a search for the band edges over many further k-points) and 22 s (bands at 18 k-points) on 16 vCPUs (AMD EPYC).", "Together these used 3.1 vCPU-hours."]}}